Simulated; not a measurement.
{"formula": "Ca2ICl3", "space_group": "C2/m", "property": "refractive index and optical absorption", "method": {"name": "r²SCAN+rVV10 by independent particles, moved to HSE06's gap, without excitons, local fields, phonons or spin–orbit coupling", "program": "dft", "known_error": "In our tests on 54 crystals with direct gaps over 1.2 eV, it missed the refractive index measured below the gap by 3% on average, while Abbe numbers were about a quarter too high, and absorption near the edge was often only half the measured."}, "notes": ["Local fields would lower the index and the absorption most for light polarised perpendicular to its layers. In our tests on four layered semiconductors, that index less the one within the layers was 0.2 to 0.6 too high, so a large birefringence may be half the real one, and a small one many times too small or of the wrong sign. If p, d or f levels of I form a band edge, spin–orbit coupling mixes them, which can shrink the spread between polarisations.", "The onsets rest on HSE06's gap, which is too narrow in such halides, and leave out excitons, which lower a real edge and so take back part of that error. In our tests on five, that gap lay from 1.5 eV under the measured edge of absorption to 0.3 above it.", "Coordinates of k are in the reciprocal axes of the conventional cell.", "The remaining notes are on the crystal's structure and ground state.", "The gap of a halide in r²SCAN+rVV10 is typically 25 to 35% too narrow, by our tests.", "With spin–orbit coupling a gap in r²SCAN+rVV10 is usually too narrow, so it needn't be nearer the real one than the gap without."], "caution": "Some of these results are doubtful; see the notes after them.", "values": {"refractive_index_at_long_wavelengths": 1.74, "electronic_permittivity": 3.04, "refractive_index_at_589_nm": 1.77, "refractive_index_at_589_nm_by_polarisation": {"perpendicular to the bc plane": 1.75, "along c": 1.78, "along b": 1.79}, "birefringence_at_long_wavelengths": 0.033, "birefringence_at_589_nm": 0.036, "abbe_number": 35, "onset_of_direct_absorption_at_1_per_μm_eV": 5.35, "onset_above_band_gap_eV": 0.06, "onset_of_direct_absorption_at_10_per_μm_eV": 6.07, "direct_absorption_at_589_nm_per_μm": 0, "efficiency_of_an_ideal_solar_cell_0.5_μm_thick_by_direct_absorption_percent": 0.0}, "structure": {"cell": {"a": 14.465, "b": 4.19, "c": 14.397, "beta": 121.17}, "sites": [["Ca", "4i", 0.26, 0, 0.1288], ["Ca", "4i", 0.2437, 0, 0.6175], ["I", "4i", 0.102, 0, 0.2153], ["Cl", "4i", 0.1355, 0, 0.7271], ["Cl", "4i", 0.3636, 0, 0.5173], ["Cl", "4i", 0.3542, 0, 0.0071]], "relaxed_in": "r²SCAN+rVV10", "starting_structure": "a calculated one from the Alexandria database"}, "ground_state": {"method": "r²SCAN+rVV10", "program": "dft", "energy_above_hull_meV_per_atom": 38, "magnetic_order": "none"}, "notes_on_the_results": {"notes": ["Every transition is moved up by 0.77 eV, which makes the least direct gap 5.31 eV, as in HSE06. That is also its band gap, to within 0.02 eV.", "The transition across r²SCAN+rVV10's least direct gap, at the zone-boundary point k = (1, 0, −1), is allowed: its Kane energy 2|p|²/m is 1.13 eV, as a mean over polarisations. That is summed over the 2 transitions within about 0.03 eV of the lowest.", "Some polarisation reaches 1 per μm at 5.33 eV, and at 6.07 eV all of them do, a spread of 0.74 eV. The first polarisation lies along b and the last at 11° from a, 90° apart.", "Up to 12 eV, the mean ε₂, smoothed by 0.1 eV, has peaks of 5.6 at 8.3 eV and 4.4 at 9.8 eV.", "Spin–orbit coupling, which is left out, narrows the least direct gap by 0.15 eV, and may move the onsets by as much.", "The remaining notes are on the crystal's structure and ground state.", "The crystal's relaxation moved far from the starting structure."]}, "run_times": {"this_property": ["HSE06 single point with band energies (12 atoms, 24 k-points, bands at 3 k-points): 20 s on 16 vCPUs (Intel Xeon).", "r²SCAN+rVV10 single point with independent-particle optics (12 atoms, 54 k-points, 144 bands, k·p interpolation between the k-points): 3.7 min on 4 vCPUs (Intel Xeon).", "r²SCAN+rVV10 single point with independent-particle optics (12 atoms, 54 k-points, 1 k-point for the optics, 56 empty bands): 59 s on 4 vCPUs (Intel Xeon).", "Together these used 24 vCPU-minutes."]}}